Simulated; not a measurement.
{"formula": "SrCa(OH)2Br2", "space_group": "P3m1", "property": "band gap", "method": {"name": "HSE06, without phonons or spin–orbit coupling, but for the values that name the coupling", "program": "dft", "known_error": "In our tests on crystals other than halides to which it gave 4 to 6 eV, HSE06 missed 14 measured band gaps by 0.4 eV on average, nearly always too narrow, and 28 edges of absorption by as much, either way."}, "notes": ["The change that spin–orbit coupling makes to the gap is from HSE06 made self-consistent with it."], "values": {"band_gap_eV": 5.73, "gap_type": "direct", "valence_top_at": "Γ", "conduction_bottom_at": "Γ", "least_direct_gap_eV": 5.73, "band_gap_with_spin_orbit_eV": 5.56, "least_direct_gap_with_spin_orbit_eV": 5.56}, "structure": {"cell": {"a": 4.064, "c": 10.469}, "sites": [["Sr", "1a", 0, 0, 0], ["Ca", "1b", "1/3", "2/3", 0.5002], ["O", "1c", "2/3", "1/3", 0.4462], ["O", "1c", "2/3", "1/3", 0.9338], ["H", "1c", "2/3", "1/3", 0.3538], ["H", "1c", "2/3", "1/3", 0.8414], ["Br", "1a", 0, 0, 0.6853], ["Br", "1b", "1/3", "2/3", 0.2005]], "relaxed_in": "r²SCAN", "starting_structure": "a calculated one from the Open Quantum Materials Database"}, "ground_state": {"method": "r²SCAN", "program": "dft", "energy_above_hull_meV_per_atom": 12, "band_gap_eV": 5.12, "magnetic_order": "none"}, "run_times": {"this_property": ["HSE06 single point with band energies (8 atoms, 50 k-points, bands at 2 k-points): 12 s on 16 vCPUs (Intel Xeon).", "r²SCAN+SOC single point with band energies (8 atoms, 50 k-points, with a search for the band edges over many further k-points): 6 s on 16 vCPUs (Intel Xeon).", "HSE06+SOC single point (8 atoms, 50 k-points): 27 s on 16 vCPUs (Intel Xeon).", "Together these used 12 vCPU-minutes."]}}